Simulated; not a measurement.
{"conductor": "MoSi2 (C11b)", "space_group": "I4/mmm (139)", "shape": "a free-standing (101) film with both faces ending in Si that, as cut, lies 0.99 Å above the next layer, of Mo", "atoms_in_the_bare_cut's_repeat": "Mo4Si8", "cover_on_the_upper_face": "F", "nominal_thickness_nm_at_r²SCAN's_lattice": 1.19, "series": ["The (101) films of MoSi2 (C11b) with both faces ending in Si that, as cut, lies 0.99 Å above the next layer, of Mo, with F on the upper face", "Covers on the 1.19 nm (101) film of MoSi2 (C11b) with both faces ending in Si that, as cut, lies 0.99 Å above the next layer, of Mo"], "about": "The ballistic conductance counts the channels that are open along the current, with the atoms at rest. It's the most that this perfect periodic structure could pass, with ideal contacts, and isn't a resistivity: a real line conducts far less once it's longer than a mean free path, and roughness can scatter its surface's states most.", "method": "Plane-wave PAW DFT in VASP, in r²SCAN, PBEsol and RPBE, at 450 eV, with the datasets F, Si and Mo_pv, about 13 Å of vacuum and no dipole correction. The structure is r²SCAN's, and in PBEsol and RPBE it's scaled evenly to that method's own bulk volume, without being relaxed again. The self-consistent run, which gives the work function, has a Gaussian smearing of 0.06 eV, and k-points that span 60 Å or more. In its fixed potential we took the bands and their slopes at 708 k-points in r²SCAN, on a mesh that is 2 times as fine near the Fermi level. Our own script then continued each level linearly across its cell of that mesh, found the chemical potential at 300 K, and averaged the number of open channels over the electrons' energies. The bulk's values are calculated likewise, along the same direction. The nominal thickness is that of a layer that holds the conductor's atoms at the bulk's mean volume for an atom. The adsorption energy is over the bare film and half of a molecule of F2, at 0 K and with no zero-point energy, so a negative one binds. 1 fΩ m² is 10⁻¹⁵ Ω m², and one quantum is 77.5 µS.", "structure_found_by": "It's a flat cut through the crystal. It keeps r²SCAN's bulk lattice along its plane, in the shortest repeat. PBEsol relaxed all its atoms, both as cut and from a shaken start with no symmetry. The shaken one ended no lower, to within 5 meV, so r²SCAN then relaxed the other. Longer repeats and other packings weren't searched, so it needn't be the lowest form, and a real film might reconstruct or break up. One F atom in each repeat was then set on the upper face at 6 places in turn, and the whole film was shaken and relaxed in PBEsol. Those ended up to 0.00 eV apart, and r²SCAN relaxed the lowest, in any symmetry that it nearly had and that cost it no energy. Other coverages, other orders and starts beneath the face weren't tried. The cover has one atom in each repeat of the bare film, or 7.4 per nm². It's perfectly ordered, so it changes the bands but scatters nothing. Its atoms lie 3.2 Å apart, in rows that are 4.2 Å apart and run at 0° to [010] and 69° to [1-1-1]. r²SCAN's relaxation has 0.1 eV of smearing, and k-points that span 40 Å or more. With those it also tried a start with parallel moments and one with mixed signs. No moment of 0.1 μB stayed that lowers the cell by 3 meV, so the final runs start with no spin.", "tests": "Our sums gave free electrons' exact conductance within 1% in one, two and three dimensions, but they can miscount at a node or a small gap, usually upwards, unless the mesh there is very fine. Several metals' bulk conductances are within about 1% of those that a second code, our DFT code, gave by another method, and CoSi's and CuAl2's within 3%. A finer mesh moved most tested bulks' by at most about 1%. In seven films, of Cu, Ru, Mo, NiAl, MoP, CoSi and NbAs, a cutoff of 600 eV, 5 Å more vacuum, denser k-points or a finer mesh for the bands moved r²SCAN's conductance by at most 1.1%, its excess energy by 0.4% and its work function by 0.03 eV (0.7%). ", "lab_check": "The conductance hasn't been checked against measurements. The work functions missed our check, on 24 clean faces of ten elements, in films of 1.5 nm or more, against Derry, Kern and Worth's recommended values (as arXiv:1902.07811 quotes them). On average r²SCAN's were 0.28 eV (5.9%) off, PBEsol's 0.20 eV (4.2%) and RPBE's 0.41 eV (8.7%), mostly too low, where our mark was 5%. Their changes between faces were 38 to 43% off, against a mark of 35%, though about 89% had the right sign.", "results": {"r²SCAN": {"ballistic_conductance_along": {"[010]": {"in_quanta_of_2e2_over_h_per_nm_of_width": 4.33, "per_area_of_the_cross_section_per_fOhm_m2": 0.283, "the_bulk's_per_fOhm_m2": 0.108, "over_the_bulk's": 2.61, "over_the_bare_film's": 0.58, "quanta_with_the_chemical_potential_shifted_by_eV": {"-0.2": 5.56, "-0.1": 4.79, "+0.1": 3.81, "+0.2": 3.18}, "conductivity_over_the_bulk's_if_all_states_had_one_lifetime": 1.84}, "[1-1-1]": {"in_quanta_of_2e2_over_h_per_nm_of_width": 3.54, "per_area_of_the_cross_section_per_fOhm_m2": 0.231, "the_bulk's_per_fOhm_m2": 0.135, "over_the_bulk's": 1.71, "over_the_bare_film's": 0.567, "quanta_with_the_chemical_potential_shifted_by_eV": {"-0.2": 3.38, "-0.1": 3.37, "+0.1": 3.45, "+0.2": 2.92}, "conductivity_over_the_bulk's_if_all_states_had_one_lifetime": 0.928}}, "density_of_states_at_the_chemical_potential_per_eV_and_atom_of_the_conductor": 0.246, "the_bulk's_density_of_states": 0.0679, "mean_of_the_two_faces'_work_functions_eV": 4.93, "adsorption_energy_eV_per_atom": -4.23}, "PBEsol": {"lengths_scaled_by": 0.9975, "ballistic_conductance_along": {"[010]": {"in_quanta_of_2e2_over_h_per_nm_of_width": 4.69, "per_area_of_the_cross_section_per_fOhm_m2": 0.307, "the_bulk's_per_fOhm_m2": 0.118, "over_the_bulk's": 2.61, "over_the_bare_film's": 0.618, "quanta_with_the_chemical_potential_shifted_by_eV": {"-0.2": 5.95, "-0.1": 5.53, "+0.1": 3.86, "+0.2": 3.21}, "conductivity_over_the_bulk's_if_all_states_had_one_lifetime": 1.72}, "[1-1-1]": {"in_quanta_of_2e2_over_h_per_nm_of_width": 3.77, "per_area_of_the_cross_section_per_fOhm_m2": 0.247, "the_bulk's_per_fOhm_m2": 0.156, "over_the_bulk's": 1.59, "over_the_bare_film's": 0.595, "quanta_with_the_chemical_potential_shifted_by_eV": {"-0.2": 3.53, "-0.1": 3.63, "+0.1": 3.42, "+0.2": 2.84}, "conductivity_over_the_bulk's_if_all_states_had_one_lifetime": 0.806}}, "density_of_states_at_the_chemical_potential_per_eV_and_atom_of_the_conductor": 0.304, "the_bulk's_density_of_states": 0.0801, "mean_of_the_two_faces'_work_functions_eV": 4.91, "adsorption_energy_eV_per_atom": -4.0}, "RPBE": {"lengths_scaled_by": 1.0085, "ballistic_conductance_along": {"[010]": {"in_quanta_of_2e2_over_h_per_nm_of_width": 4.41, "per_area_of_the_cross_section_per_fOhm_m2": 0.286, "the_bulk's_per_fOhm_m2": 0.112, "over_the_bulk's": 2.56, "over_the_bare_film's": 0.589, "quanta_with_the_chemical_potential_shifted_by_eV": {"-0.2": 5.91, "-0.1": 5.26, "+0.1": 3.73, "+0.2": 3.11}, "conductivity_over_the_bulk's_if_all_states_had_one_lifetime": 1.74}, "[1-1-1]": {"in_quanta_of_2e2_over_h_per_nm_of_width": 3.63, "per_area_of_the_cross_section_per_fOhm_m2": 0.235, "the_bulk's_per_fOhm_m2": 0.145, "over_the_bulk's": 1.62, "over_the_bare_film's": 0.576, "quanta_with_the_chemical_potential_shifted_by_eV": {"-0.2": 3.53, "-0.1": 3.52, "+0.1": 3.36, "+0.2": 2.78}, "conductivity_over_the_bulk's_if_all_states_had_one_lifetime": 0.851}}, "density_of_states_at_the_chemical_potential_per_eV_and_atom_of_the_conductor": 0.293, "the_bulk's_density_of_states": 0.0802, "mean_of_the_two_faces'_work_functions_eV": 4.8, "adsorption_energy_eV_per_atom": -3.73}}, "agreement_on_the_conductance_per_area": {"[010]": {"range_across_methods_as_percent_of_their_mean": 8, "it_is": "above the bulk's in every method"}, "[1-1-1]": {"range_across_methods_as_percent_of_their_mean": 7, "it_is": "above the bulk's in every method"}}, "inside_the_film": {"about": "In r²SCAN. The shares of the conductance along [010] weigh each state by its projections on the atoms' spheres, which favour d orbitals.", "layers": 12, "spacings_of_the_top_layers_in_the_bulk_and_here_A": [[0.994, 0.814], [0.994, 0.968], [0.976, 0.95]], "the_cover": {"atoms_per_nm2": 7.4, "height_over_the_conductor's_highest_atom_A": 1.2, "bonds_within_1.25_times_its_shortest_A": {"Si": [1.67]}, "percent_of_the_conductance": 0.3}, "percent_of_the_conductance_by_layer_from_the_top": [["Si", 0.5], ["Mo", 6.6], ["Si", 0.4], ["Si", 0.5], ["Mo", 8.3], ["Si", 0.9], ["Si", 1.1], ["Mo", 20.2], ["Si", 2.1], ["Si", 2.3], ["Mo", 48.2], ["Si", 8.6]]}, "structure_in_r²SCAN": {"repeat_A": [[3.2033, 0.0, 0.0], [1.6017, 4.2253, 0.0]], "currents'_directions": {"[010]": [1.0, 0.0, 0.0], "[1-1-1]": [0.354, 0.935, 0.0]}, "atoms_A": [["Si", 1.567, 5.585, 7.632], ["Mo", 3.169, 3.818, 8.534], ["Si", 3.169, 6.278, 9.426], ["Si", 1.567, 4.455, 10.407], ["Mo", -0.034, 2.652, 11.448], ["Si", 3.169, 5.078, 12.404], ["Si", 1.567, 3.247, 13.379], ["Mo", 1.567, 5.676, 14.392], ["Si", 3.169, 3.885, 15.385], ["Si", 3.169, 6.304, 16.335], ["Mo", 1.567, 4.517, 17.303], ["Si", -0.034, 2.837, 18.117], ["F", 1.567, -2.541, 19.321]]}, "run_times": ["r²SCAN relaxation of a bulk crystal, in VASP, 2 runs (3 atoms): 66 to 120 s each on 16 vCPUs (AMD EPYC).", "r²SCAN bands of a bulk crystal, in VASP (3 atoms): 1,870 s on 32 vCPUs (AMD EPYC).", "PBEsol relaxation of a bulk crystal, in VASP, 2 runs (3 atoms): 22 to 82 s each on 16 vCPUs (AMD EPYC).", "PBEsol bands of a bulk crystal, in VASP (3 atoms): 636 s on 32 vCPUs (AMD EPYC).", "RPBE relaxation of a bulk crystal, in VASP, 2 runs (3 atoms): 21 to 88 s each on 16 vCPUs (AMD EPYC).", "RPBE bands of a bulk crystal, in VASP (3 atoms): 575 s on 32 vCPUs (AMD EPYC).", "PBEsol relaxation of a film, in VASP, 9 runs (12 to 13 atoms): 85 to 1,347 s each on 16 vCPUs (AMD EPYC, Intel Xeon).", "r²SCAN relaxation of a film, in VASP, 2 runs (12 to 13 atoms): 884 to 971 s each on 16 vCPUs (AMD EPYC).", "r²SCAN single point of a film, in VASP, 5 runs (12 to 13 atoms): 350 to 812 s each on 16 vCPUs (AMD EPYC, Intel Xeon).", "r²SCAN bands of a film, in VASP, 2 runs (12 to 13 atoms): 5,086 to 5,272 s each on 16 vCPUs (AMD EPYC, Intel Xeon).", "r²SCAN single point of a bulk crystal, in VASP (3 atoms): 421 s on 16 vCPUs (AMD EPYC).", "PBEsol bands of a film, in VASP, 2 runs (12 to 13 atoms): 1,941 to 1,957 s each on 16 vCPUs (AMD EPYC).", "PBEsol single point of a bulk crystal, in VASP (3 atoms): 301 s on 16 vCPUs (AMD EPYC).", "RPBE bands of a film, in VASP, 2 runs (12 to 13 atoms): 3,140 to 3,215 s each on 16 vCPUs (AMD EPYC).", "RPBE single point of a bulk crystal, in VASP (3 atoms): 312 s on 16 vCPUs (AMD EPYC).", "PBEsol relaxation of a film, in VASP, which ended unfinished, 6 runs (13 atoms): 1,222 to 2,662 s each on 16 vCPUs (AMD EPYC, Intel Xeon).", "r²SCAN relaxation of a molecule, in VASP, 2 runs (2 atoms): 22 to 31 s each on 16 vCPUs (AMD EPYC).", "r²SCAN single point of a molecule, in VASP (2 atoms): 42 s on 16 vCPUs (AMD EPYC).", "PBEsol single point of a film, in VASP (12 atoms): 190 s on 16 vCPUs (Intel Xeon).", "PBEsol relaxation of a molecule, in VASP, 2 runs (2 atoms): 6 to 47 s each on 16 vCPUs (AMD EPYC).", "PBEsol single point of a molecule, in VASP (2 atoms): 12 s on 16 vCPUs (AMD EPYC).", "RPBE single point of a film, in VASP (12 atoms): 386 s on 16 vCPUs (AMD EPYC).", "RPBE relaxation of a molecule, in VASP, 2 runs (2 atoms): 8 to 17 s each on 16 vCPUs (AMD EPYC).", "RPBE single point of a molecule, in VASP (2 atoms): 12 s on 16 vCPUs (AMD EPYC)."]}